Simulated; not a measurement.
{"material": "amorphous Hf₀.₈Zr₀.₂O₁.₇₁N₀.₁₉ on GaN", "family": "amorphous insulators on GaN and silicon carbide", "design": {"channel": "GaN", "host": "Hf", "guest": "Zr", "share": 0.2, "nitrogen": 0.1}, "what": "one periodic stack of partly crystallised Hf₀.₈Zr₀.₂O₁.₇₁N₀.₁₉ and GaN(0001), with two interfaces", "formula": "Ga120Hf29Zr7H18N128O69", "method": "Quenched from the melt with the learned potential PET-MAD, and partly relaxed in r²SCAN with the channel's inner planes held. The barriers use this stack's line-up, HSE06 edges for the channel, and dielectric-dependent PBE0 edges for the vibrating glass. The channel is two mirrored halves, whose backs are capped with hydrogen and face each other across a gap.", "check_against_measurements": {"summary": "Barriers for holes were compared with 18 photoemission values from three groups, mostly of simple oxides on GaN. A change of insulator within one group's values was 0.63 eV off, against 1.03 eV for predicting no change, but among the metal oxides alone it was hardly better than predicting no change. Barriers for electrons failed the same check (1.6 eV off, no better than no change), and oxynitrides, the interface's own dipole and the other properties are unchecked.", "properties": {"barrier for holes": {"bar": "missed, with an error in a change of 0.63 eV, where 0.5 was allowed and predicting no change gives 1.03", "least_change_taken_as_resolved": "0.65 eV"}}, "failed": {"barrier for electrons": "an error in a change of 1.63 eV, against a bar of 0.50 and 1.60 for predicting no change"}}, "known_limit": "Against 12 measured cases on GaN and SiC, ten of this method's conduction edges were within about 0.8 eV, as often high as low. MgO's was about 3 eV too low, and that of an oxide of Al and Ti 1.5 eV too high. So a change in the barrier for electrons between insulators was no better than predicting none.", "caveats": ["By our own rule, a cell is partly crystallised if its cations' strongest Bragg peak is over half a perfect crystal's. Glassy ones have 0.15 to 0.4 of it, and some lie between.", "The hybrid's gaps of these glasses can miss those of real films by about 2 eV either way. Silica's is 9.9 eV against a measured 8.9 (Afanas'ev and Stesmans, 2000), and MgO's barriers on GaN are 2.3 eV for holes and 0.1 for electrons, against a measured 1.2 and 2.8 (Supardan and colleagues, 2019)."], "against_photoemission": "This very pair wasn't compared. In the check's HfO₂ on GaN, the barrier for holes is 0.31 eV above the median of 2 series of measurements (whose values span 1.3 eV). Nitrogen moves the valence edge, and this design may miss by another amount.", "quench_ps": 13.8, "partly_crystallised": true, "strongest_bragg_peak_of_the_cations": 0.502, "barriers_ev": {"electrons": 1.731, "holes": 0.4}, "r2scan_gap_at_one_k_point_ev": 2.276, "largest_force_left_ev_angstrom": 0.038, "structure_from_learned_potential": {"lattice_angstrom": [[9.567, 5.524, 0.0], [-9.567, 5.524, 0.0], [0.0, 0.0, 44.446]], "sites_fractional": [["Ga", 0.9888, 0.4916, 0.6314], ["Ga", 0.1575, 0.825, 0.6297], ["Ga", 0.9907, 0.9929, 0.6297], ["Ga", 0.159, 0.3267, 0.6321], ["Ga", 0.326, 0.6581, 0.629], ["Ga", 0.3235, 0.1581, 0.6303], ["Ga", 0.4908, 0.4902, 0.6303], ["Ga", 0.6551, 0.8214, 0.6319], ["Ga", 0.4914, 0.9923, 0.6311], ["Ga", 0.6563, 0.3241, 0.6303], ["Ga", 0.8238, 0.659, 0.6317], ["Ga", 0.826, 0.1603, 0.6289], ["N", 0.157, 0.6579, 0.617], ["N", 0.3246, 0.9914, 0.6162], ["N", 0.1583, 0.1598, 0.6165], ["N", 0.3241, 0.4911, 0.6161], ["N", 0.494, 0.8276, 0.6166], ["N", 0.4911, 0.324, 0.6165], ["N", 0.6591, 0.6584, 0.6166], ["N", 0.8226, 0.9902, 0.617], ["N", 0.6579, 0.1584, 0.6163], ["N", 0.8231, 0.493, 0.6169], ["N", 0.9915, 0.8262, 0.6167], ["N", 0.9936, 0.3292, 0.6164], ["Ga", 0.1653, 0.6653, 0.5727], ["Ga", 0.3326, 0.9991, 0.5726], ["Ga", 0.166, 0.1664, 0.5727], ["Ga", 0.332, 0.4984, 0.5726], ["Ga", 0.5001, 0.8332, 0.5727], ["Ga", 0.4991, 0.3323, 0.5726], ["Ga", 0.6661, 0.6658, 0.5729], ["Ga", 0.8317, 0.9983, 0.5727], ["Ga", 0.6654, 0.1656, 0.5725], ["Ga", 0.8322, 0.4994, 0.5729], ["Ga", 0.9988, 0.8323, 0.5726], ["Ga", 0.0001, 0.3336, 0.5728], ["N", 0.0, 0.5, 0.5584], ["N", 0.1667, 0.8333, 0.5584], ["N", 0.0, 0.0, 0.5584], ["N", 0.1667, 0.3333, 0.5584], ["N", 0.3333, 0.6667, 0.5584], ["N", 0.3333, 0.1667, 0.5584], ["N", 0.5, 0.5, 0.5584], ["N", 0.6667, 0.8333, 0.5584], ["N", 0.5, 0.0, 0.5584], ["N", 0.6667, 0.3333, 0.5584], ["N", 0.8333, 0.6667, 0.5584], ["N", 0.8333, 0.1667, 0.5584], ["Ga", 0.0, 0.5, 0.5144], ["Ga", 0.1667, 0.8333, 0.5144], ["Ga", 0.0, 0.0, 0.5144], ["Ga", 0.1667, 0.3333, 0.5144], ["Ga", 0.3333, 0.6667, 0.5144], ["Ga", 0.3333, 0.1667, 0.5144], ["Ga", 0.5, 0.5, 0.5144], ["Ga", 0.6667, 0.8333, 0.5144], ["Ga", 0.5, 0.0, 0.5144], ["Ga", 0.6667, 0.3333, 0.5144], ["Ga", 0.8333, 0.6667, 0.5144], ["Ga", 0.8333, 0.1667, 0.5144], ["N", 0.1667, 0.6667, 0.5], ["N", 0.3333, 1.0, 0.5], ["N", 0.1667, 0.1667, 0.5], ["N", 0.3333, 0.5, 0.5], ["N", 0.5, 0.8333, 0.5], ["N", 0.5, 0.3333, 0.5], ["N", 0.6667, 0.6667, 0.5], ["N", 0.8333, 1.0, 0.5], ["N", 0.6667, 0.1667, 0.5], ["N", 0.8333, 0.5, 0.5], ["N", 0.0, 0.8333, 0.5], ["N", 1.0, 0.3333, 0.5], ["Ga", 0.1667, 0.6667, 0.456], ["Ga", 0.3333, 1.0, 0.456], ["Ga", 0.1667, 0.1667, 0.456], ["Ga", 0.3333, 0.5, 0.456], ["Ga", 0.5, 0.8333, 0.456], ["Ga", 0.5, 0.3333, 0.456], ["Ga", 0.6667, 0.6667, 0.456], ["Ga", 0.8333, 1.0, 0.456], ["Ga", 0.6667, 0.1667, 0.456], ["Ga", 0.8333, 0.5, 0.456], ["Ga", 0.0, 0.8333, 0.456], ["Ga", 1.0, 0.3333, 0.456], ["N", 0.0, 0.5, 0.4416], ["N", 0.1667, 0.8333, 0.4416], ["N", 0.0, 0.0, 0.4416], ["N", 0.1667, 0.3333, 0.4416], ["N", 0.3333, 0.6667, 0.4416], ["N", 0.3333, 0.1667, 0.4416], ["N", 0.5, 0.5, 0.4416], ["N", 0.6667, 0.8333, 0.4416], ["N", 0.5, 0.0, 0.4416], ["N", 0.6667, 0.3333, 0.4416], ["N", 0.8333, 0.6667, 0.4416], ["N", 0.8333, 0.1667, 0.4416], ["Ga", 0.0, 0.5, 0.3975], ["Ga", 0.1667, 0.8333, 0.3975], ["Ga", 0.0, 0.0, 0.3975], ["Ga", 0.1667, 0.3333, 0.3975], ["Ga", 0.3333, 0.6667, 0.3975], ["Ga", 0.3333, 0.1667, 0.3975], ["Ga", 0.5, 0.5, 0.3975], ["Ga", 0.6667, 0.8333, 0.3975], ["Ga", 0.5, 0.0, 0.3975], ["Ga", 0.6667, 0.3333, 0.3975], ["Ga", 0.8333, 0.6667, 0.3975], ["Ga", 0.8333, 0.1667, 0.3975], ["N", 0.1667, 0.6667, 0.3831], ["N", 0.3333, 1.0, 0.3831], ["N", 0.1667, 0.1667, 0.3831], ["N", 0.3333, 0.5, 0.3831], ["N", 0.5, 0.8333, 0.3831], ["N", 0.5, 0.3333, 0.3831], ["N", 0.6667, 0.6667, 0.3831], ["N", 0.8333, 1.0, 0.3831], ["N", 0.6667, 0.1667, 0.3831], ["N", 0.8333, 0.5, 0.3831], ["N", 0.0, 0.8333, 0.3831], ["N", 1.0, 0.3333, 0.3831], ["H", 0.3333, 1.0, 0.3602], ["H", 0.1667, 0.1667, 0.3602], ["H", 0.3333, 0.5, 0.3602], ["H", 0.5, 0.8333, 0.3602], ["H", 0.6667, 0.6667, 0.3602], ["H", 0.6667, 0.1667, 0.3602], ["H", 0.8333, 0.5, 0.3602], ["H", 0.0, 0.8333, 0.3602], ["H", 1.0, 0.3333, 0.3602], ["Ga", 0.0055, 0.4973, 0.9991], ["Ga", 0.1712, 0.8356, 0.0012], ["Ga", 0.0083, 0.0032, 0.0006], ["Ga", 0.1673, 0.3314, 0.9989], ["Ga", 0.3371, 0.6663, 0.0027], ["Ga", 0.3404, 0.1732, 0.9987], ["Ga", 0.5037, 0.4993, 0.0039], ["Ga", 0.675, 0.8363, 0.0022], ["Ga", 0.5045, 0.0012, 0.9989], ["Ga", 0.6699, 0.3313, 0.9983], ["Ga", 0.8369, 0.6655, 0.9994], ["Ga", 0.8383, 0.1694, 0.9983], ["N", 0.169, 0.6667, 0.0141], ["N", 0.338, 0.0044, 0.0136], ["N", 0.1727, 0.1689, 0.0142], ["N", 0.3333, 0.4974, 0.0148], ["N", 0.5054, 0.8349, 0.0148], ["N", 0.5063, 0.3335, 0.015], ["N", 0.6723, 0.668, 0.0153], ["N", 0.8409, 0.0035, 0.0143], ["N", 0.67, 0.1661, 0.0141], ["N", 0.8377, 0.4978, 0.0137], ["N", 0.0039, 0.8345, 0.0145], ["N", 0.0033, 0.3328, 0.0144], ["Ga", 0.1659, 0.6661, 0.0586], ["Ga", 0.3345, 0.0013, 0.058], ["Ga", 0.1678, 0.1672, 0.0582], ["Ga", 0.3323, 0.4987, 0.0589], ["Ga", 0.501, 0.8344, 0.0588], ["Ga", 0.5011, 0.3322, 0.0587], ["Ga", 0.6682, 0.6672, 0.0591], ["Ga", 0.8349, 0.0015, 0.0584], ["Ga", 0.6674, 0.1669, 0.0578], ["Ga", 0.8336, 0.499, 0.0578], ["Ga", 0.0001, 0.8334, 0.0585], ["Ga", 0.0002, 0.333, 0.0581], ["N", 0.0, 0.5, 0.0728], ["N", 0.1667, 0.8333, 0.0728], ["N", 0.0, 0.0, 0.0728], ["N", 0.1667, 0.3333, 0.0728], ["N", 0.3333, 0.6667, 0.0728], ["N", 0.3333, 0.1667, 0.0728], ["N", 0.5, 0.5, 0.0728], ["N", 0.6667, 0.8333, 0.0728], ["N", 0.5, 0.0, 0.0728], ["N", 0.6667, 0.3333, 0.0728], ["N", 0.8333, 0.6667, 0.0728], ["N", 0.8333, 0.1667, 0.0728], ["Ga", 0.0, 0.5, 0.1169], ["Ga", 0.1667, 0.8333, 0.1169], ["Ga", 0.0, 0.0, 0.1169], ["Ga", 0.1667, 0.3333, 0.1169], ["Ga", 0.3333, 0.6667, 0.1169], ["Ga", 0.3333, 0.1667, 0.1169], ["Ga", 0.5, 0.5, 0.1169], ["Ga", 0.6667, 0.8333, 0.1169], ["Ga", 0.5, 0.0, 0.1169], ["Ga", 0.6667, 0.3333, 0.1169], ["Ga", 0.8333, 0.6667, 0.1169], ["Ga", 0.8333, 0.1667, 0.1169], ["N", 0.1667, 0.6667, 0.1313], ["N", 0.3333, 1.0, 0.1313], ["N", 0.1667, 0.1667, 0.1313], ["N", 0.3333, 0.5, 0.1313], ["N", 0.5, 0.8333, 0.1313], ["N", 0.5, 0.3333, 0.1313], ["N", 0.6667, 0.6667, 0.1313], ["N", 0.8333, 1.0, 0.1313], ["N", 0.6667, 0.1667, 0.1313], ["N", 0.8333, 0.5, 0.1313], ["N", 0.0, 0.8333, 0.1313], ["N", 1.0, 0.3333, 0.1313], ["Ga", 0.1667, 0.6667, 0.1753], ["Ga", 0.3333, 1.0, 0.1753], ["Ga", 0.1667, 0.1667, 0.1753], ["Ga", 0.3333, 0.5, 0.1753], ["Ga", 0.5, 0.8333, 0.1753], ["Ga", 0.5, 0.3333, 0.1753], ["Ga", 0.6667, 0.6667, 0.1753], ["Ga", 0.8333, 1.0, 0.1753], ["Ga", 0.6667, 0.1667, 0.1753], ["Ga", 0.8333, 0.5, 0.1753], ["Ga", 0.0, 0.8333, 0.1753], ["Ga", 1.0, 0.3333, 0.1753], ["N", 0.0, 0.5, 0.1897], ["N", 0.1667, 0.8333, 0.1897], ["N", 0.0, 0.0, 0.1897], ["N", 0.1667, 0.3333, 0.1897], ["N", 0.3333, 0.6667, 0.1897], ["N", 0.3333, 0.1667, 0.1897], ["N", 0.5, 0.5, 0.1897], ["N", 0.6667, 0.8333, 0.1897], ["N", 0.5, 0.0, 0.1897], ["N", 0.6667, 0.3333, 0.1897], ["N", 0.8333, 0.6667, 0.1897], ["N", 0.8333, 0.1667, 0.1897], ["Ga", 0.0, 0.5, 0.2337], ["Ga", 0.1667, 0.8333, 0.2337], ["Ga", 0.0, 0.0, 0.2337], ["Ga", 0.1667, 0.3333, 0.2337], ["Ga", 0.3333, 0.6667, 0.2337], ["Ga", 0.3333, 0.1667, 0.2337], ["Ga", 0.5, 0.5, 0.2337], ["Ga", 0.6667, 0.8333, 0.2337], ["Ga", 0.5, 0.0, 0.2337], ["Ga", 0.6667, 0.3333, 0.2337], ["Ga", 0.8333, 0.6667, 0.2337], ["Ga", 0.8333, 0.1667, 0.2337], ["N", 0.1667, 0.6667, 0.2481], ["N", 0.3333, 1.0, 0.2481], ["N", 0.1667, 0.1667, 0.2481], ["N", 0.3333, 0.5, 0.2481], ["N", 0.5, 0.8333, 0.2481], ["N", 0.5, 0.3333, 0.2481], ["N", 0.6667, 0.6667, 0.2481], ["N", 0.8333, 1.0, 0.2481], ["N", 0.6667, 0.1667, 0.2481], ["N", 0.8333, 0.5, 0.2481], ["N", 0.0, 0.8333, 0.2481], ["N", 1.0, 0.3333, 0.2481], ["H", 0.3333, 1.0, 0.2711], ["H", 0.1667, 0.1667, 0.2711], ["H", 0.3333, 0.5, 0.2711], ["H", 0.5, 0.8333, 0.2711], ["H", 0.6667, 0.6667, 0.2711], ["H", 0.6667, 0.1667, 0.2711], ["H", 0.8333, 0.5, 0.2711], ["H", 0.0, 0.8333, 0.2711], ["H", 1.0, 0.3333, 0.2711], ["Hf", 0.388, 0.797, 0.81], ["O", 0.8317, 0.6695, 0.6737], ["O", 0.0086, 0.6737, 0.9082], ["O", 0.6404, 0.1548, 0.7227], ["O", 0.7058, 0.4645, 0.9035], ["Hf", 0.7942, 0.9205, 0.819], ["Hf", 0.3677, 0.0856, 0.8742], ["O", 0.0126, 0.4791, 0.9561], ["O", 0.443, 0.9759, 0.8382], ["O", 0.1917, 0.6527, 0.831], ["O", 0.3529, 0.2182, 0.9576], ["O", 0.8667, 0.0503, 0.7829], ["Hf", 0.8467, 0.0052, 0.9333], ["O", 0.3932, 0.4216, 0.8473], ["O", 0.4184, 0.7529, 0.7255], ["O", 0.7841, 0.2466, 0.7785], ["Zr", 0.9784, 0.974, 0.7599], ["O", 0.6893, 0.9976, 0.8413], ["O", 0.8822, 0.8635, 0.9072], ["O", 0.5734, 0.2602, 0.7923], ["O", 0.0919, 0.4462, 0.778], ["O", 0.5753, 0.9806, 0.7842], ["O", 0.4621, 0.9791, 0.6724], ["O", 0.3525, 0.6766, 0.9602], ["O", 0.7021, 0.0005, 0.9063], ["Hf", 0.1408, 0.9749, 0.6975], ["O", 0.1373, 0.8071, 0.6726], ["O", 0.9476, 0.5441, 0.8525], ["O", 0.5062, 0.5108, 0.962], ["N", 0.8281, 0.9764, 0.7267], ["O", 0.141, 0.6549, 0.7189], ["Hf", 0.5208, 0.6773, 0.9399], ["Hf", 0.0256, 0.4501, 0.8191], ["Hf", 0.98, 0.1558, 0.6974], ["O", 0.2358, 0.3646, 0.9041], ["Hf", 0.3419, 0.834, 0.9366], ["O", 0.1256, 0.1236, 0.7232], ["Hf", 0.8594, 0.504, 0.9359], ["O", 0.9225, 0.8323, 0.7923], ["N", 0.837, 0.1619, 0.9559], ["Hf", 0.7628, 0.3832, 0.8682], ["N", 0.3882, 0.3842, 0.7889], ["Hf", 0.5367, 0.5981, 0.772], ["O", 0.0251, 0.005, 0.9574], ["O", 0.6234, 0.6573, 0.7282], ["Hf", 0.0042, 0.9408, 0.8697], ["O", 0.453, 0.7637, 0.9092], ["O", 0.6901, 0.8316, 0.9592], ["Hf", 0.35, 0.5303, 0.8757], ["Hf", 0.9646, 0.6434, 0.7027], ["Hf", 0.6366, 0.1403, 0.8163], ["N", 0.499, 0.9946, 0.9561], ["Hf", 0.0541, 0.3569, 0.9233], ["O", 0.4447, 0.2744, 0.7301], ["Hf", 0.521, 0.3719, 0.8224], ["O", 0.546, 0.1, 0.8947], ["O", 0.6379, 0.2901, 0.6721], ["N", 0.9754, 0.8213, 0.7236], ["O", 0.6671, 0.5272, 0.7857], ["O", 0.5083, 0.5578, 0.9048], ["Hf", 0.202, 0.2476, 0.8219], ["O", 0.3124, 0.1614, 0.8377], ["Hf", 0.8065, 0.3075, 0.6971], ["Zr", 0.2048, 0.1841, 0.9253], ["Hf", 0.3222, 0.8118, 0.6977], ["O", 0.147, 0.1472, 0.7799], ["Hf", 0.6672, 0.1509, 0.9335], ["O", 0.9133, 0.5427, 0.7939], ["O", 0.8182, 0.7947, 0.8479], ["O", 0.859, 0.3402, 0.9054], ["O", 0.4667, 0.4792, 0.6708], ["O", 0.3885, 0.6421, 0.7859], ["Zr", 0.4537, 0.6073, 0.698], ["O", 0.2583, 0.7759, 0.7776], ["N", 0.6689, 0.3308, 0.9547], ["O", 0.1373, 0.3749, 0.8379], ["O", 0.1673, 0.5436, 0.8935], ["O", 0.1507, 0.3157, 0.9576], ["N", 0.8601, 0.6661, 0.9577], ["O", 0.6482, 0.7655, 0.796], ["O", 0.1281, 0.2972, 0.6723], ["Zr", 0.2326, 0.6103, 0.7558], ["O", 0.6374, 0.7835, 0.6733], ["Zr", 0.5327, 0.3869, 0.9309], ["O", 0.9475, 0.4825, 0.6728], ["Hf", 0.8842, 0.6754, 0.8237], ["O", 0.3046, 0.9741, 0.7183], ["O", 0.5716, 0.2445, 0.8497], ["Hf", 0.1357, 0.6905, 0.8725], ["O", 0.1818, 0.8382, 0.9584], ["O", 0.3313, 0.4791, 0.734], ["O", 0.8303, 0.1672, 0.6706], ["O", 0.0614, 0.8128, 0.8488], ["O", 0.8246, 0.2901, 0.8353], ["Hf", 0.7367, 0.0774, 0.7533], ["Hf", 0.0123, 0.8284, 0.9348], ["O", 0.3067, 0.1274, 0.6716], ["Zr", 0.539, 0.9157, 0.8753], ["O", 0.4039, 0.2519, 0.9005], ["Hf", 0.7512, 0.4104, 0.7699], ["O", 0.7082, 0.5089, 0.8417], ["O", 0.0045, 0.155, 0.9085], ["O", 0.9176, 0.256, 0.7255], ["O", 0.3109, 0.8682, 0.8901], ["N", 0.1708, 0.0097, 0.8993], ["O", 0.4412, 0.7259, 0.8514], ["Hf", 0.2966, 0.2914, 0.7503], ["O", 0.9744, 0.9807, 0.6724], ["Hf", 0.7879, 0.803, 0.7028], ["Zr", 0.4739, 0.1566, 0.7007], ["O", 0.8199, 0.4684, 0.7262], ["O", 0.3325, 0.6643, 0.6705], ["O", 0.0124, 0.0714, 0.8377]]}, "structure_after_r2scan": {"lattice_angstrom": [[9.567, 5.524, 0.0], [-9.567, 5.524, 0.0], [0.0, 0.0, 44.446]], "sites_fractional": [["Ga", 0.991, 0.4957, 0.6316], ["Ga", 0.159, 0.8291, 0.6299], ["Ga", 0.9925, 0.9967, 0.63], ["Ga", 0.1611, 0.3308, 0.6323], ["Ga", 0.3278, 0.6621, 0.6294], ["Ga", 0.3257, 0.162, 0.6305], ["Ga", 0.4925, 0.4944, 0.6309], ["Ga", 0.6571, 0.8254, 0.6321], ["Ga", 0.4938, 0.9965, 0.6314], ["Ga", 0.6586, 0.3285, 0.6306], ["Ga", 0.8256, 0.6632, 0.6321], ["Ga", 0.8278, 0.1643, 0.6294], ["N", 0.1589, 0.6619, 0.6171], ["N", 0.3266, 0.995, 0.6164], ["N", 0.16, 0.1634, 0.6167], ["N", 0.3262, 0.4952, 0.6163], ["N", 0.4956, 0.8313, 0.6167], ["N", 0.493, 0.3281, 0.6167], ["N", 0.6607, 0.6619, 0.6168], ["N", 0.8245, 0.9943, 0.6172], ["N", 0.66, 0.1625, 0.6165], ["N", 0.8251, 0.4969, 0.6171], ["N", 0.993, 0.8299, 0.6167], ["N", 0.9953, 0.3328, 0.6166], ["Ga", 0.1654, 0.6657, 0.5729], ["Ga", 0.3328, 0.9995, 0.5728], ["Ga", 0.1661, 0.1668, 0.5729], ["Ga", 0.3322, 0.4989, 0.5728], ["Ga", 0.5002, 0.8337, 0.5729], ["Ga", 0.4993, 0.3329, 0.5729], ["Ga", 0.6662, 0.6661, 0.5731], ["Ga", 0.8318, 0.9988, 0.5729], ["Ga", 0.6655, 0.166, 0.5727], ["Ga", 0.8323, 0.4999, 0.5731], ["Ga", 0.9989, 0.8327, 0.5728], ["Ga", 0.0003, 0.334, 0.573], ["N", 0.0, 0.5, 0.5584], ["N", 0.1667, 0.8333, 0.5584], ["N", 0.0, 0.0, 0.5584], ["N", 0.1667, 0.3333, 0.5584], ["N", 0.3333, 0.6667, 0.5584], ["N", 0.3333, 0.1667, 0.5584], ["N", 0.5, 0.5, 0.5584], ["N", 0.6667, 0.8333, 0.5584], ["N", 0.5, 0.0, 0.5584], ["N", 0.6667, 0.3333, 0.5584], ["N", 0.8333, 0.6667, 0.5584], ["N", 0.8333, 0.1667, 0.5584], ["Ga", 0.0, 0.5, 0.5144], ["Ga", 0.1667, 0.8333, 0.5144], ["Ga", 0.0, 0.0, 0.5144], ["Ga", 0.1667, 0.3333, 0.5144], ["Ga", 0.3333, 0.6667, 0.5144], ["Ga", 0.3333, 0.1667, 0.5144], ["Ga", 0.5, 0.5, 0.5144], ["Ga", 0.6667, 0.8333, 0.5144], ["Ga", 0.5, 0.0, 0.5144], ["Ga", 0.6667, 0.3333, 0.5144], ["Ga", 0.8333, 0.6667, 0.5144], ["Ga", 0.8333, 0.1667, 0.5144], ["N", 0.1667, 0.6667, 0.5], ["N", 0.3333, 1.0, 0.5], ["N", 0.1667, 0.1667, 0.5], ["N", 0.3333, 0.5, 0.5], ["N", 0.5, 0.8333, 0.5], ["N", 0.5, 0.3333, 0.5], ["N", 0.6667, 0.6667, 0.5], ["N", 0.8333, 1.0, 0.5], ["N", 0.6667, 0.1667, 0.5], ["N", 0.8333, 0.5, 0.5], ["N", 0.0, 0.8333, 0.5], ["N", 1.0, 0.3333, 0.5], ["Ga", 0.1667, 0.6667, 0.456], ["Ga", 0.3333, 1.0, 0.456], ["Ga", 0.1667, 0.1667, 0.456], ["Ga", 0.3333, 0.5, 0.456], ["Ga", 0.5, 0.8333, 0.456], ["Ga", 0.5, 0.3333, 0.456], ["Ga", 0.6667, 0.6667, 0.456], ["Ga", 0.8333, 1.0, 0.456], ["Ga", 0.6667, 0.1667, 0.456], ["Ga", 0.8333, 0.5, 0.456], ["Ga", 0.0, 0.8333, 0.456], ["Ga", 1.0, 0.3333, 0.456], ["N", 0.0, 0.5, 0.4416], ["N", 0.1667, 0.8333, 0.4416], ["N", 0.0, 0.0, 0.4416], ["N", 0.1667, 0.3333, 0.4416], ["N", 0.3333, 0.6667, 0.4416], ["N", 0.3333, 0.1667, 0.4416], ["N", 0.5, 0.5, 0.4416], ["N", 0.6667, 0.8333, 0.4416], ["N", 0.5, 0.0, 0.4416], ["N", 0.6667, 0.3333, 0.4416], ["N", 0.8333, 0.6667, 0.4416], ["N", 0.8333, 0.1667, 0.4416], ["Ga", 0.0, 0.5, 0.3975], ["Ga", 0.1667, 0.8333, 0.3975], ["Ga", 0.0, 0.0, 0.3975], ["Ga", 0.1667, 0.3333, 0.3975], ["Ga", 0.3333, 0.6667, 0.3975], ["Ga", 0.3333, 0.1667, 0.3975], ["Ga", 0.5, 0.5, 0.3975], ["Ga", 0.6667, 0.8333, 0.3975], ["Ga", 0.5, 0.0, 0.3975], ["Ga", 0.6667, 0.3333, 0.3975], ["Ga", 0.8333, 0.6667, 0.3975], ["Ga", 0.8333, 0.1667, 0.3975], ["N", 0.1667, 0.6667, 0.3831], ["N", 0.3333, 1.0, 0.3831], ["N", 0.1667, 0.1667, 0.3831], ["N", 0.3333, 0.5, 0.3831], ["N", 0.5, 0.8333, 0.3831], ["N", 0.5, 0.3333, 0.3831], ["N", 0.6667, 0.6667, 0.3831], ["N", 0.8333, 1.0, 0.3831], ["N", 0.6667, 0.1667, 0.3831], ["N", 0.8333, 0.5, 0.3831], ["N", 0.0, 0.8333, 0.3831], ["N", 1.0, 0.3333, 0.3831], ["H", 0.3333, 1.0, 0.3602], ["H", 0.1667, 0.1667, 0.3602], ["H", 0.3333, 0.5, 0.3602], ["H", 0.5, 0.8333, 0.3602], ["H", 0.6667, 0.6667, 0.3602], ["H", 0.6667, 0.1667, 0.3602], ["H", 0.8333, 0.5, 0.3602], ["H", 0.0, 0.8333, 0.3602], ["H", 1.0, 0.3333, 0.3602], ["Ga", 0.0084, 0.5008, 0.9993], ["Ga", 0.1741, 0.8394, 0.0013], ["Ga", 0.011, 0.0069, 0.0008], ["Ga", 0.1694, 0.3348, 0.9989], ["Ga", 0.3398, 0.6699, 0.0024], ["Ga", 0.3428, 0.1775, 0.9987], ["Ga", 0.5062, 0.5034, 0.0037], ["Ga", 0.678, 0.8402, 0.0022], ["Ga", 0.5069, 0.0049, 0.9989], ["Ga", 0.6726, 0.3359, 0.9984], ["Ga", 0.8406, 0.6701, 0.9994], ["Ga", 0.8408, 0.1734, 0.9985], ["N", 0.1721, 0.6704, 0.0142], ["N", 0.3405, 0.0083, 0.0138], ["N", 0.1753, 0.1728, 0.0144], ["N", 0.3358, 0.5011, 0.0148], ["N", 0.5081, 0.8382, 0.0149], ["N", 0.5087, 0.3378, 0.0151], ["N", 0.6751, 0.6717, 0.0154], ["N", 0.8436, 0.007, 0.0145], ["N", 0.6723, 0.17, 0.0142], ["N", 0.8409, 0.5018, 0.0139], ["N", 0.0074, 0.8387, 0.0147], ["N", 0.0062, 0.3365, 0.0147], ["Ga", 0.1663, 0.6665, 0.0584], ["Ga", 0.3348, 0.0019, 0.0579], ["Ga", 0.1682, 0.1678, 0.0581], ["Ga", 0.3325, 0.4992, 0.0587], ["Ga", 0.5013, 0.8348, 0.0586], ["Ga", 0.5013, 0.3328, 0.0586], ["Ga", 0.6686, 0.6677, 0.0589], ["Ga", 0.8352, 0.0019, 0.0584], ["Ga", 0.6675, 0.1673, 0.0578], ["Ga", 0.8339, 0.4995, 0.0577], ["Ga", 0.0005, 0.8339, 0.0584], ["Ga", 0.0004, 0.3334, 0.0581], ["N", 0.0, 0.5, 0.0728], ["N", 0.1667, 0.8333, 0.0728], ["N", 0.0, 0.0, 0.0728], ["N", 0.1667, 0.3333, 0.0728], ["N", 0.3333, 0.6667, 0.0728], ["N", 0.3333, 0.1667, 0.0728], ["N", 0.5, 0.5, 0.0728], ["N", 0.6667, 0.8333, 0.0728], ["N", 0.5, 0.0, 0.0728], ["N", 0.6667, 0.3333, 0.0728], ["N", 0.8333, 0.6667, 0.0728], ["N", 0.8333, 0.1667, 0.0728], ["Ga", 0.0, 0.5, 0.1169], ["Ga", 0.1667, 0.8333, 0.1169], ["Ga", 0.0, 0.0, 0.1169], ["Ga", 0.1667, 0.3333, 0.1169], ["Ga", 0.3333, 0.6667, 0.1169], ["Ga", 0.3333, 0.1667, 0.1169], ["Ga", 0.5, 0.5, 0.1169], ["Ga", 0.6667, 0.8333, 0.1169], ["Ga", 0.5, 0.0, 0.1169], ["Ga", 0.6667, 0.3333, 0.1169], ["Ga", 0.8333, 0.6667, 0.1169], ["Ga", 0.8333, 0.1667, 0.1169], ["N", 0.1667, 0.6667, 0.1313], ["N", 0.3333, 1.0, 0.1313], ["N", 0.1667, 0.1667, 0.1313], ["N", 0.3333, 0.5, 0.1313], ["N", 0.5, 0.8333, 0.1313], ["N", 0.5, 0.3333, 0.1313], ["N", 0.6667, 0.6667, 0.1313], ["N", 0.8333, 1.0, 0.1313], ["N", 0.6667, 0.1667, 0.1313], ["N", 0.8333, 0.5, 0.1313], ["N", 0.0, 0.8333, 0.1313], ["N", 1.0, 0.3333, 0.1313], ["Ga", 0.1667, 0.6667, 0.1753], ["Ga", 0.3333, 1.0, 0.1753], ["Ga", 0.1667, 0.1667, 0.1753], ["Ga", 0.3333, 0.5, 0.1753], ["Ga", 0.5, 0.8333, 0.1753], ["Ga", 0.5, 0.3333, 0.1753], ["Ga", 0.6667, 0.6667, 0.1753], ["Ga", 0.8333, 1.0, 0.1753], ["Ga", 0.6667, 0.1667, 0.1753], ["Ga", 0.8333, 0.5, 0.1753], ["Ga", 0.0, 0.8333, 0.1753], ["Ga", 1.0, 0.3333, 0.1753], ["N", 0.0, 0.5, 0.1897], ["N", 0.1667, 0.8333, 0.1897], ["N", 0.0, 0.0, 0.1897], ["N", 0.1667, 0.3333, 0.1897], ["N", 0.3333, 0.6667, 0.1897], ["N", 0.3333, 0.1667, 0.1897], ["N", 0.5, 0.5, 0.1897], ["N", 0.6667, 0.8333, 0.1897], ["N", 0.5, 0.0, 0.1897], ["N", 0.6667, 0.3333, 0.1897], ["N", 0.8333, 0.6667, 0.1897], ["N", 0.8333, 0.1667, 0.1897], ["Ga", 0.0, 0.5, 0.2337], ["Ga", 0.1667, 0.8333, 0.2337], ["Ga", 0.0, 0.0, 0.2337], ["Ga", 0.1667, 0.3333, 0.2337], ["Ga", 0.3333, 0.6667, 0.2337], ["Ga", 0.3333, 0.1667, 0.2337], ["Ga", 0.5, 0.5, 0.2337], ["Ga", 0.6667, 0.8333, 0.2337], ["Ga", 0.5, 0.0, 0.2337], ["Ga", 0.6667, 0.3333, 0.2337], ["Ga", 0.8333, 0.6667, 0.2337], ["Ga", 0.8333, 0.1667, 0.2337], ["N", 0.1667, 0.6667, 0.2481], ["N", 0.3333, 1.0, 0.2481], ["N", 0.1667, 0.1667, 0.2481], ["N", 0.3333, 0.5, 0.2481], ["N", 0.5, 0.8333, 0.2481], ["N", 0.5, 0.3333, 0.2481], ["N", 0.6667, 0.6667, 0.2481], ["N", 0.8333, 1.0, 0.2481], ["N", 0.6667, 0.1667, 0.2481], ["N", 0.8333, 0.5, 0.2481], ["N", 0.0, 0.8333, 0.2481], ["N", 1.0, 0.3333, 0.2481], ["H", 0.3333, 1.0, 0.2711], ["H", 0.1667, 0.1667, 0.2711], ["H", 0.3333, 0.5, 0.2711], ["H", 0.5, 0.8333, 0.2711], ["H", 0.6667, 0.6667, 0.2711], ["H", 0.6667, 0.1667, 0.2711], ["H", 0.8333, 0.5, 0.2711], ["H", 0.0, 0.8333, 0.2711], ["H", 1.0, 0.3333, 0.2711], ["Hf", 0.3988, 0.8121, 0.8097], ["O", 0.8367, 0.6793, 0.6738], ["O", 0.0166, 0.684, 0.9088], ["O", 0.647, 0.1683, 0.7233], ["O", 0.7127, 0.4735, 0.904], ["Hf", 0.8027, 0.9351, 0.8192], ["Hf", 0.3757, 0.0981, 0.8741], ["O", 0.0181, 0.4876, 0.9568], ["O", 0.4519, 0.9904, 0.8385], ["O", 0.2003, 0.6644, 0.8314], ["O", 0.3578, 0.2269, 0.9581], ["O", 0.875, 0.0648, 0.7832], ["Hf", 0.8534, 0.0153, 0.9333], ["O", 0.4001, 0.4377, 0.8474], ["O", 0.4249, 0.766, 0.7255], ["O", 0.7916, 0.2611, 0.7788], ["Zr", 0.9872, 0.9883, 0.7603], ["O", 0.6988, 0.013, 0.8418], ["O", 0.8904, 0.8747, 0.9075], ["O", 0.5818, 0.2757, 0.7932], ["O", 0.1009, 0.4602, 0.7782], ["O", 0.5837, 0.994, 0.7847], ["O", 0.4695, 0.9895, 0.6727], ["O", 0.3595, 0.6855, 0.9603], ["O", 0.7082, 0.0091, 0.9066], ["Hf", 0.1477, 0.9868, 0.6978], ["O", 0.1427, 0.8178, 0.6728], ["O", 0.956, 0.558, 0.8529], ["O", 0.5145, 0.5218, 0.9622], ["N", 0.8362, 0.9891, 0.727], ["O", 0.1471, 0.6682, 0.7194], ["Hf", 0.5286, 0.6881, 0.9397], ["Hf", 0.0336, 0.4645, 0.8191], ["Hf", 0.987, 0.1673, 0.6976], ["O", 0.2448, 0.379, 0.9044], ["Hf", 0.3468, 0.8413, 0.9361], ["O", 0.1336, 0.1351, 0.7233], ["Hf", 0.8669, 0.5138, 0.936], ["O", 0.93, 0.8469, 0.793], ["N", 0.841, 0.1696, 0.9563], ["Hf", 0.7718, 0.3971, 0.8682], ["N", 0.3953, 0.3983, 0.7893], ["Hf", 0.5453, 0.6126, 0.7722], ["O", 0.0295, 0.0125, 0.9581], ["O", 0.6302, 0.6723, 0.7285], ["Hf", 0.0121, 0.9546, 0.8698], ["O", 0.4613, 0.7736, 0.909], ["O", 0.6969, 0.8413, 0.9596], ["Hf", 0.36, 0.5466, 0.8762], ["Hf", 0.9704, 0.6543, 0.7028], ["Hf", 0.6445, 0.1551, 0.8166], ["N", 0.5036, 0.0008, 0.9563], ["Hf", 0.0624, 0.3699, 0.923], ["O", 0.4524, 0.285, 0.7309], ["Hf", 0.5289, 0.3866, 0.8231], ["O", 0.5528, 0.1105, 0.8952], ["O", 0.6443, 0.3003, 0.6723], ["N", 0.9815, 0.8321, 0.7236], ["O", 0.6747, 0.5417, 0.7862], ["O", 0.5175, 0.5694, 0.905], ["Hf", 0.2107, 0.2636, 0.822], ["O", 0.3214, 0.1783, 0.8384], ["Hf", 0.8132, 0.3188, 0.6973], ["Zr", 0.2123, 0.1971, 0.9252], ["Hf", 0.3271, 0.8224, 0.6976], ["O", 0.1548, 0.1623, 0.7802], ["Hf", 0.6717, 0.1597, 0.9339], ["O", 0.9182, 0.5541, 0.7945], ["O", 0.8256, 0.8093, 0.8483], ["O", 0.8699, 0.3541, 0.9054], ["O", 0.4733, 0.49, 0.6714], ["O", 0.3964, 0.656, 0.7859], ["Zr", 0.4605, 0.6197, 0.6982], ["O", 0.2639, 0.7873, 0.7783], ["N", 0.6753, 0.3397, 0.9551], ["O", 0.1403, 0.3855, 0.8385], ["O", 0.1785, 0.5613, 0.8946], ["O", 0.1561, 0.3249, 0.9578], ["N", 0.8681, 0.6756, 0.958], ["O", 0.6548, 0.7786, 0.7968], ["O", 0.1361, 0.309, 0.6726], ["Zr", 0.2404, 0.6239, 0.7559], ["O", 0.6428, 0.7947, 0.6736], ["Zr", 0.5399, 0.3974, 0.9309], ["O", 0.9546, 0.4921, 0.673], ["Hf", 0.8911, 0.6891, 0.824], ["O", 0.311, 0.9851, 0.7184], ["O", 0.5792, 0.2582, 0.8505], ["Hf", 0.1438, 0.7041, 0.8723], ["O", 0.1887, 0.8453, 0.9588], ["O", 0.3401, 0.493, 0.7345], ["O", 0.8364, 0.1772, 0.6709], ["O", 0.0686, 0.8259, 0.8493], ["O", 0.8317, 0.3038, 0.8355], ["Hf", 0.7464, 0.0918, 0.7535], ["Hf", 0.0198, 0.8384, 0.9347], ["O", 0.3131, 0.1382, 0.6718], ["Zr", 0.5475, 0.9287, 0.8752], ["O", 0.41, 0.2625, 0.9009], ["Hf", 0.7574, 0.4237, 0.77], ["O", 0.7162, 0.5234, 0.8425], ["O", 0.0123, 0.1673, 0.9091], ["O", 0.9241, 0.2671, 0.7256], ["O", 0.3188, 0.8806, 0.8903], ["N", 0.1777, 0.021, 0.8998], ["O", 0.4499, 0.7406, 0.8513], ["Hf", 0.3044, 0.305, 0.7507], ["O", 0.9803, 0.9913, 0.6727], ["Hf", 0.7949, 0.8156, 0.703], ["Zr", 0.4805, 0.168, 0.7013], ["O", 0.8281, 0.4798, 0.7265], ["O", 0.3367, 0.6736, 0.6708], ["O", 0.0211, 0.0855, 0.838]]}, "definitions": "The barrier for holes is the channel's valence edge less the insulator's, and that for electrons is the insulator's conduction edge less the channel's. By our own rule, the glass's valence edge passes over one filled level for every 20 anions, which in oxides usually puts it 0.2 to 0.7 eV under the highest, and with nitrogen can put it further. Its conduction edge passes over up to as many empty levels that are spread over fewer than ten atoms.", "run_times": ["r²SCAN and HSE06 on the channel's crystal (4 atoms): 11 s on 16 vCPUs (Intel Xeon).", "melt, quench and vibrations of the glass with PET-MAD, 6 runs (102 atoms): 1,364 to 1,924 s each on 4 vCPUs (AMD EPYC, Intel Xeon).", "r²SCAN relaxation of the glass in the DFT code, 6 runs (102 atoms): 224 to 670 s each on 16 vCPUs (Intel Xeon).", "levels of the glass in the DFT code, once with HSE06 and twice with dielectric-dependent PBE0, 6 runs (102 atoms): 634 to 1,462 s each on 16 vCPUs (Intel Xeon).", "melt and quench of the insulator on the channel with PET-MAD, 10 runs (281 atoms): 1,383 to 2,336 s each on 16 vCPUs (AMD EPYC, Intel Xeon).", "r²SCAN relaxation of the stack in the DFT code, 10 runs (371 atoms): 406 to 1,222 s each on 16 vCPUs (Intel Xeon)."]}